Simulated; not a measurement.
{"formula": "Co2MnGe", "space_group": "Fm-3m", "property": "relaxed structure and ground state", "method": {"name": "vdW-DF3-opt2", "program": "VASP 6.6.1", "in_general": "The crystal is relaxed with density functional theory in VASP, a plane-wave PAW code, using vdW-DF3-opt2, a nonlocal van der Waals functional, with spin. DFT starts from a learned potential's guess (PET-MAD or PET-OMat) where that lies near the starting structure, and from the starting structure too where the guess goes far. A few collinear magnetic orders are tried wherever a moment survives, and the relaxation keeps the starting symmetry unless such an order lowers it. All this is at 0 K, for perfectly ordered crystals, without zero-point energy, spin–orbit coupling or a Hubbard U. VASP gives the energies, forces and stresses, and our own optimiser moves the atoms and the cell, with the stress corrected for the finite cutoff.", "caveats": ["This functional's exchange is a GGA's, which makes a magnetic insulator's gap far too narrow, or closes it. In our test rev-vdW-DF2 gave NiCl₂ 1.0 eV, where HSE06 gave 4.2."]}, "notes": ["This functional's exchange is a GGA's, which makes a magnetic insulator's gap far too narrow, or closes it. In our test rev-vdW-DF2 gave NiCl₂ 1.0 eV, where HSE06 gave 4.2."], "structure": {"cell": {"a": 5.689}, "sites": [["Co", "8c", 0.25, 0.25, 0.25], ["Mn", "4a", 0, 0, 0], ["Ge", "4b", 0.5, 0.5, 0.5]], "relaxed_in": "vdW-DF3-opt2", "starting_structure": "a calculated one from the Materials Project", "before_relaxation": {"space_group": "Fm-3m", "cell": {"a": 5.686}, "sites": [["Co", "8c", 0.25, 0.25, 0.25], ["Mn", "4a", 0, 0, 0], ["Ge", "4b", 0.5, 0.5, 0.5]]}}, "values": {"volume_Å3_per_atom": 11.51, "density_g_per_cm3": 8.86, "formation_energy_eV_per_atom": -0.233, "band_gap_eV": 0.0, "magnetic_order": "ferromagnetic", "net_spin_moment_μB_per_formula_unit": 5.0, "largest_atomic_spin_moment_μB": 2.95}, "notes_on_the_results": {"notes": ["Relaxed Co₂MnGe: space group Fm-3m, 4 atoms in the primitive cell, 11.51 Å³ per atom, 8.86 g/cm³", "Neighbours: Co has 4 Mn at 2.46 Å, 4 Ge at 2.46 Å and 6 Co at 2.84 Å. Mn has 8 Co at 2.46 Å and 6 Ge at 2.84 Å. Ge has 8 Co at 2.46 Å and 6 Mn at 2.84 Å.", "Formation energy: −0.233 eV per atom, from ferromagnetic hcp Co (space group P6_3/mmc), antiferromagnetic fcc Mn (space group Fm-3m, not its usual form) and Ge (space group Fd-3m).", "Magnetism: ferromagnetic, with a net moment of 5.00 μB per formula unit (μ₀M = 1.266 T). The moments within atomic spheres, whose radii are about 0.4 of each atom's shortest bond and so grow with it, are Co 1.03, Mn 2.95, Ge −0.03 μB.", "This is the lowest state found from nine collinear starts. On the structure relaxed from parallel spins, rougher runs with fewer k-points give the states these energies in meV per Co or Mn atom, by the share of Mn–Mn pairs that are opposed: parallel, 0; half at 4.02 Å and 2/3 at 5.69 Å, +104; half at 4.02 Å and all at 5.69 Å, +126; 2/3 at 4.02 Å and none at 5.69 Å, +129. With each relaxed and with the full k-points, the best other state of this shape lies 126 meV per Co or Mn atom higher. One opposed order ends in a cell of another shape, which differs from this one by a strain of up to 15%, and lies 76 meV per Co or Mn atom above this state. That isn't a coupling of the spins, and isn't counted as one. An order that turns over less often, as with two layers up and two down, or unevenly, as with one spin in four, lies closer to parallel spins, at +104 meV per Co or Mn atom in the rougher runs, but isn't counted as the best other state. The list leaves out further states, from +139 up.", "Band gap (vdW-DF3-opt2): none, so it is a metal. The density of states at the Fermi level, averaged over about 0.1 eV, is 0.31 per eV per atom. Its spin polarisation is 99%, in favour of the majority spin. It is a half-metal: the minority spin has a gap of 0.48 eV, with the Fermi level 0.07 eV above the gap's lower edge."]}, "run_times": {"this_calculation": ["VASP, vdW-DF3-opt2 single point, 12 runs: from 19 s (4 atoms, 5×5×5 k-mesh, spin-polarised, light settings) to 6.6 min (8 atoms, 486 k-points, spin-polarised) on 16 vCPUs (AMD EPYC), summing to 28 min.", "VASP, vdW-DF3-opt2 single point (16 atoms, 128 k-points, spin-polarised, light settings): 3.2 min on 32 vCPUs (Intel Xeon).", "The learned potential PET-OMat, finite-difference Hessian to precondition DFT's relaxation, 9 runs: from 11 s (4 atoms) to 14 s (8 atoms) on 4 vCPUs (AMD EPYC), summing to 1.9 min.", "VASP, vdW-DF3-opt2 relaxation, 9 runs (spin-polarised): from 79 s (4 atoms, 432 k-points, 3 steps) to 19 min (8 atoms, 216 k-points, 11 steps) on 16 vCPUs, summing to 87 min.", "VASP, vdW-DF3-opt2 single point with band energies (4 atoms, 13×13×13 k-mesh, bands at 107 k-points, spin-polarised): 1.8 min on 16 vCPUs (Intel Xeon).", "Together these used 33 vCPU-hours."]}}